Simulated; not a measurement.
{"formula": "CoAsS", "space_group": "P2_13", "property": "relaxed structure and formation energy", "method": {"name": "r²SCAN", "program": "dft", "known_error": "On compounds other than oxides and halides in our tests, it missed measured formation enthalpies by 0.06 eV per atom and volumes by 1.6% on average. Its competing phases and elements may have used one too. Put on one zero, their energies agreed within 0.13 meV per atom in nine of ten, but about one magnetic run in fifty ended in another state."}, "notes": ["A learned potential took the relaxation's first steps, and DFT finished it. No distortion of lower symmetry was looked for, except any that an order of spins or orbitals brings, so the crystal may be unstable against one.", "The hull is built from a list of measured and predicted phases of these elements, in the same method. Most of those were relaxed by a learned potential and then loosely by DFT, which in a few left the potential's cell as it was.", "In our tests the cohesive energies of 22 transition metals missed by 0.4 eV per atom on average, and a compound carries its elements' errors in proportion.", "A real form can lie above another if it is made at high pressure or temperature. DFT can also misrank two forms, as r²SCAN puts rutile above anatase, and hcp Co above bcc.", "The gap in r²SCAN is typically 20 to 30% too narrow, by our tests."], "values": {"formation_energy_eV_per_atom": -0.47, "energy_above_hull_meV_per_atom": 12, "cohesive_energy_eV_per_atom": 3.99, "band_gap_eV": 1.13, "gap_is_direct": false, "least_direct_gap_eV": 1.41, "density_g_per_cm3": 6.41, "volume_Å3_per_atom": 14.33, "magnetic_order": "none", "dimensions_of_bonding": 3, "is_polar": false, "nearest_neighbours_Å": {"As–S": 2.29, "Co–S": 2.29}, "neighbours": {"Co": "3 S at 2.29 Å and 3 As at 2.35 Å [CoS₃As₃ octahedron, angles 85 to 96°]", "As": "1 S at 2.29 Å and 3 Co at 2.35 Å", "S": "3 Co at 2.29 Å and 1 As at 2.29 Å"}, "shortest_distances_of_other_pairs_Å": {"Co–Co": 3.88}, "lowest_mixture_of_other_formulas": [{"formula": "Co3S4", "space_group": "Fd-3m", "share_of_atoms": 0.538, "formation_energy_eV_per_atom": -0.541, "structure_is_from": "the Materials Project"}, {"formula": "CoAs3", "space_group": "Im-3", "share_of_atoms": 0.41, "formation_energy_eV_per_atom": -0.285, "structure_is_from": "the Materials Project"}, {"formula": "As4S4", "space_group": "P2_1/c", "share_of_atoms": 0.051, "formation_energy_eV_per_atom": -0.169, "structure_is_from": "the Materials Project"}], "energy_above_that_mixture_meV_per_atom": -54}, "measured": ["Measured on CoAsS (cobaltite, Pca21): band gap 0.6 eV (298 K).", "Measured on CoAsS (cobaltite, Pca21): band gap 0.75 eV (298 K).", "Measured on CoAsS (cobaltite, Pca21): band gap 0.5 eV.", "Measured: density 6330 kg/m³ (cobaltite).", "Measured: density 6330 kg/m³, or 6.33 g/cm³ (cobaltite).", "Measured on CoAsS (Pca21): volume 14.49 Å³/atom (diffraction)."], "structure": {"cell": {"a": 5.561}, "sites": [["Co", "4a", 0.0065, 0.0065, 0.0065], ["As", "4a", 0.3798, 0.3798, 0.3798], ["S", "4a", 0.6176, 0.6176, 0.6176]], "relaxed_in": "r²SCAN", "before_relaxation": {"source": "a calculated one from the Materials Project", "space_group": "P2_13", "cell": {"a": 5.558}, "sites": [["Co", "4a", 0.0069, 0.0069, 0.0069], ["As", "4a", 0.3795, 0.3795, 0.3795], ["S", "4a", 0.6174, 0.6174, 0.6174]]}}, "notes_on_the_results": {"notes": ["Through its 3 S, Co shares corners with 6 Co (Co–S–Co 116°). That count leaves out As.", "The formation energy is relative to ferromagnetic fcc Co (lower in r²SCAN than its usual form), black As (not its usual form) and orthorhombic S₈.", "The crystal lies 12 meV per atom above another structure of this formula, one from the Materials Project in space group Pmn2_1. That structure has a formation energy of −0.482 eV per atom and 14.7 Å³ per atom, and is listed with 6 atoms in its primitive cell. On its own mesh of k-points, that structure's gap is 0.2 eV in r²SCAN (a full calculation, which looks between those k-points, may find it up to 1 eV narrower, or closed). The Materials Project or the COD lists a sample in that space group.", "The relaxed crystal is itself among the listed phases, one from the Materials Project, and the Materials Project or the COD lists a sample in its space group.", "No moments survive from a start with parallel spins.", "The band gap is indirect, from a point near k = (0.36, 0, 0.34) to a point near k = (0.11, 0, 0). The least direct gap lies at a point near k = (0.29, 0, 0). Here k is in the reciprocal axes of the conventional cell."]}, "run_times": {"relaxation_and_ground_state": ["r²SCAN single point, 2 runs (12 atoms): 9 s (54 k-points, spin-polarised) and 14 s (250 k-points) on 4 vCPUs (AMD EPYC).", "r²SCAN relaxation (12 atoms, 54 k-points, 5 steps): 12 s on 4 vCPUs (AMD EPYC).", "r²SCAN single point with band energies, 2 runs (12 atoms, 54 k-points): 12 s (bands at 24 k-points) and 16 s (bands at 37 k-points) on 4 vCPUs (AMD EPYC).", "Together these used 4.2 vCPU-minutes."]}}